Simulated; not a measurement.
{"formula": "MnGe2Se4", "space_group": "R-3m", "property": "phonon spectrum", "method": {"name": "harmonic phonons by finite displacements in r²SCAN+rVV10", "program": "The DFT code for the forces and phonopy 4.13 for the interpolation, with our own scripts for the force constants and sums", "known_error": "In our tests on crystals that r²SCAN makes magnetic metals, the highest optical frequency at Γ, without any longitudinal shift, was typically 4% from the measured one and at worst 19% (12 crystals), but it gave a stable ferromagnet (hcp Co) a large imaginary mode in two programs."}, "notes": ["The force constants are from frozen waves at 6 distinct wavevectors, on a superlattice that is at least 7 Å across. The softest waves were calculated again with more k-points.", "In its magnetic state the force constants repeat in a cell 2 times the primitive one, in which modes are counted.", "The electrons are smeared by 0.15 eV, which weakens any anomaly that comes from the Fermi surface.", "The modes are counted in a larger cell than the crystal's primitive one, and each wave holds several of the crystal's own. So Γ, the zone's boundary and a wave that doubles the cell are here the larger cell's, and no frequency counts as the crystal's value at one of those.", "The sums over the modes are given whether or not the crystal survives to each temperature, and leave out anharmonicity, thermal expansion, the electrons' part and the spins' part.", "The k-points can move a metal's low modes far: in our tests a denser mesh raised one by half in one metal, and made a large imaginary one real in another.", "An instability that the Fermi surface causes between the calculated wavevectors could be missed, as could a weak one to a uniform strain.", "The Debye temperature is that of a Debye spectrum with the same mean frequency, and can lie far from the usual one, which rests on the sound waves.", "Wavevectors q are in the reciprocal axes of the conventional cell.", "The remaining notes are on the crystal's structure and ground state.", "Without a U, r²SCAN+rVV10 can turn an insulating sulfide or selenide with moments into a metal, as r²SCAN did GaV₄S₈ in our tests, though most such metals had no gap in HSE06 either.", "r²SCAN+rVV10 can give a metal moments that are too large, or that the real one lacks, and can choose the wrong order."], "caution": "Some of these results are doubtful; see the notes after them.", "structure": {"cell": {"a": 3.712, "c": 38.363}, "sites": [["Mn", "3a", 0, 0, 0], ["Ge", "6c", 0, 0, 0.2432], ["Se", "6c", 0, 0, 0.1261], ["Se", "6c", 0, 0, 0.3706]], "relaxed_in": "r²SCAN+rVV10", "starting_structure": "a calculated one from the Alexandria database"}, "values": {"has_imaginary_modes": false, "highest_frequency_cm-1": 263, "dispersion_in_the_larger_cell_cm-1": {"(ζ, 0, 0)": {"ζ = 0": [0, 0, 0, 39, 41, 58, 58, 69, 78, 79, 80, 83, 84, 101, 103, 109, 113, 113, 115, 116, 123, 133, 138, 140, 161, 166, 170, 170, 171, 174, 175, 177, 200, 200, 205, 211, 211, 224, 225, 239, 258, 260], "ζ = 3/4*": [47, 52, 59, 64, 67, 70, 72, 83, 86, 91, 97, 101, 102, 104, 106, 110, 113, 119, 121, 130, 132, 134, 144, 146, 165, 165, 168, 168, 173, 174, 181, 183, 198, 203, 204, 207, 209, 216, 221, 223, 228, 229], "ζ = 3/2": [78, 79, 80, 80, 82, 82, 84, 85, 101, 101, 103, 104, 107, 109, 111, 113, 114, 115, 122, 123, 135, 135, 141, 142, 162, 164, 165, 166, 168, 169, 170, 170, 196, 196, 208, 209, 211, 212, 224, 226, 241, 243]}, "(ζ, ζ, 0)": {"ζ = 0": [0, 0, 0, 39, 41, 58, 58, 69, 78, 79, 80, 83, 84, 101, 103, 109, 113, 113, 115, 116, 123, 133, 138, 140, 161, 166, 170, 170, 171, 174, 175, 177, 200, 200, 205, 211, 211, 224, 225, 239, 258, 260], "ζ = 1/3*": [56, 63, 67, 74, 75, 78, 78, 86, 90, 93, 96, 104, 106, 115, 117, 118, 123, 123, 124, 132, 134, 137, 142, 144, 155, 158, 168, 170, 174, 176, 180, 180, 195, 199, 205, 205, 214, 215, 217, 219, 220, 223], "ζ = 1/2": [78, 79, 80, 80, 82, 82, 84, 85, 101, 101, 103, 104, 107, 109, 111, 113, 114, 115, 122, 123, 135, 135, 141, 142, 162, 164, 165, 166, 168, 169, 170, 170, 196, 196, 208, 209, 211, 212, 224, 226, 241, 243]}, "(0, 0, ζ)": {"ζ = 0": [0, 0, 0, 39, 41, 58, 58, 69, 78, 79, 80, 83, 84, 101, 103, 109, 113, 113, 115, 116, 123, 133, 138, 140, 161, 166, 170, 170, 171, 174, 175, 177, 200, 200, 205, 211, 211, 224, 225, 239, 258, 260], "ζ = 3/4*": [9, 9, 19, 37, 39, 58, 58, 62, 78, 79, 82, 82, 84, 101, 103, 109, 112, 113, 113, 117, 122, 132, 137, 140, 161, 165, 170, 170, 170, 174, 175, 177, 199, 200, 205, 211, 212, 224, 224, 240, 256, 262], "ζ = 3/2": [13, 14, 30, 35, 38, 54, 58, 59, 79, 79, 81, 83, 85, 101, 103, 109, 111, 111, 113, 117, 120, 132, 137, 141, 162, 164, 169, 170, 170, 174, 175, 177, 199, 200, 204, 211, 212, 223, 224, 241, 254, 263]}}, "density_of_states": {"bin_width_cm-1": 20, "percent_of_modes": [0, 1, 4, 12, 12, 14, 10, 5, 17, 4, 12, 8, 1, 0]}, "mean_frequency_cm-1": 139, "mean_frequency_by_element_cm-1": {"Mn": 180, "Ge": 135, "Se": 131}, "debye_temperature_of_the_mean_frequency_K": 267, "widest_gap_cm-1": 11, "branch_groups": [{"branches": 32, "range_cm-1": [0, 184], "kinetic_energy_percent": {"Se": 64, "Ge": 30}}, {"branches": 10, "range_cm-1": [195, 263], "kinetic_energy_percent": {"Mn": 42, "Se": 34, "Ge": 24}}], "zero_point_energy_meV_per_atom": 25.9, "vibrational_free_energy_meV_per_atom": {"50 K": 25, "100 K": 20, "200 K": -2, "298 K": -36, "600 K": -184, "1000 K": -439}, "vibrational_entropy_J_per_K_mol_atoms": {"50 K": 4.6, "100 K": 14.1, "200 K": 28.4, "298 K": 37.7, "600 K": 54.7, "1000 K": 67.4}, "isochoric_heat_capacity_J_per_K_mol_atoms": {"50 K": 9.1, "100 K": 17.8, "200 K": 22.7, "298 K": 23.9, "600 K": 24.7, "1000 K": 24.8}, "isochoric_specific_heat_at_298_K_J_per_g_K": 0.324, "mean_on_site_force_constant_N_per_m": {"Mn": 114, "Ge": 94, "Se": 92}, "rms_displacement_along_one_axis_at_298_K_Å": {"Mn": 0.097, "Ge": 0.115, "Se": 0.105}, "rms_displacement_along_one_axis_at_0_K_Å": {"Mn": 0.045, "Ge": 0.047, "Se": 0.044}, "rms_displacement_by_axis_at_298_K_Å": {"Mn": {"c": 0.098, "perpendicular to c": 0.097}, "Ge": {"c": 0.126, "perpendicular to c": 0.109}, "Se": {"c": 0.11, "perpendicular to c": 0.102}}}, "ground_state": {"method": "r²SCAN+rVV10", "program": "dft", "energy_above_hull_meV_per_atom": 32, "magnetic_order": "antiferromagnetic"}, "notes_on_the_results": {"notes": ["At Γ the optical modes are at 39, 41, 58, 58, 69, 78, 79, 80, 83, 84, 101, 103, 109, 113, 113, 115, 116, 123, 133, 138, 140, 161, 166, 170, 170, 171, 174, 175, 177, 200, 200, 205, 211, 211, 224, 225, 239, 258 and 260 cm⁻¹.", "On the zone's boundary, where a wave doubles the cell, the lowest mode at each point is 13 cm⁻¹ at q = (0, 0, 3/2), 53 cm⁻¹ at q = (0, 1/4, 5/4), 54 cm⁻¹ at q = (1/4, 0, 1/4), 76 cm⁻¹ at q = (1/4, 1/4, 3/4) and 78 cm⁻¹ at q = (1/2, 0, 1/2). The softest has 62% of its kinetic energy on Se, 26% on Ge and 12% on Mn, and moves the atoms mostly perpendicular to c.", "The displacements are rough, since they rest on long waves that slide layers, chains or molecules past one another.", "The forces are those of its calculated antiferromagnetic order at 0 K.", "The dispersion's lines are in the reciprocal axes of the conventional cell, and run from Γ up to the wave that doubles the cell in which modes are counted, so each point also has the modes that are folded onto it. A point with * is interpolated, which is least sure for the lowest branches, and can make a real mode imaginary. On a superlattice under 10 Å across, a low mode with * can be off by half or more, as one was in our test of HfVGe. The moments make some equivalent directions unlike. Each line is only one of those, and its indices don't say which.", "The remaining notes are on the crystal's structure and ground state.", "A non-collinear magnetic order, of which none was calculated, is likely to be lower.", "In its magnetic order, a distortion strains the crystal by up to 0.5% and shifts atoms by up to 0.03 Å, which is averaged out in the structure that is given."]}, "run_times": {"this_property": ["r²SCAN+rVV10 single point, 130 runs (spin-polarised): from 46 s (28 atoms, 80 k-points) to 5.1 min (56 atoms, 72 k-points) on 16 vCPUs, summing to 5.1 h.", "phonopy, phonon spectrum and thermal properties from given force constants (14 atoms): 3 s on 4 vCPUs (AMD EPYC).", "phonopy, phonon density of states from given force constants (14 atoms): 2 s on 4 vCPUs (AMD EPYC).", "phonopy, phonon dispersion from given force constants (14 atoms): 2 s on 4 vCPUs (AMD EPYC).", "Together these used 82 vCPU-hours."]}}